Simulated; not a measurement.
{"property": "formation energy and charge levels of a defect in a 2D semiconductor or insulator", "host": "monolayer WS₂ (2H)", "formula": "WS2", "defect": "Hf on a site of W beside an adatom of H", "symbol": "Hf_W–H_ad", "series": ["Atoms on a site of W, beside an adatom of H, in monolayer WS₂, with what is put in changing", "Monolayers with Hf on the site of a cation beside H as an adatom, with the host changing"], "method": "Plane-wave PAW DFT in our DFT code, on a free-standing monolayer that repeats only in its plane, with no symmetry and no vibrations. r²SCAN+rVV10 made 102 rough relaxations in a cell of 48 sites at one k-point, from different sites, remade bonds, random moves and net spins, and from the lowest neutral shapes among 120 relaxations in the learned potential PET-MAD and in another. r²SCAN+rVV10 relaxed the lowest few at each charge in the main cell of 108 sites at Γ, and HSE06, which has no dispersion here, relaxed the lowest few of those, and each charge's shape at the next. r²SCAN+rVV10 also tried HSE06's lowest. rev-vdW-DF2 relaxed only r²SCAN+rVV10's lowest, or failing that HSE06's. Each of these three functionals has its own lattice, which is held. Forces were brought under 0.025 eV/Å. The charges from −2 to +2 were tried. The screened hybrid is a single point on HSE06's structure. It is r²SCAN with a share of exact exchange that follows the sheet's calculated screening, from 7% at short range to 100% at long range. Spin–orbit coupling is only in the values that name it, which are single points with any moment along the normal. Each listed charge's lowest state in the main cell was tested by our DFT code's search for lower electronic states. A charged cell is corrected to a lone defect by our own form of the dielectric-slab correction (after Komsa and others, Phys. Rev. X 4, 031044), with r²SCAN+rVV10's static polarisabilities and the far atoms' potentials.", "lab_check_and_known_error": "This kind missed its lab check for levels, sites and ionisation energies, and passed it for the type of doping. The levels were measured by tunnelling in Mo and W dichalcogenides on substrates, while these sheets are free, and are themselves uncertain by 0.1 to 0.35 eV. With spin–orbit shifts added, HSE06's one-electron levels missed 21 measured depths by 0.30 eV on average (14% of the gap, against a mark of 10%), mostly by being shallower, and ordered 87% of clearly different pairs rightly. Its charge transition levels missed 12 by 0.29 eV (15%), the screened hybrid's by 0.27 (14%), and both ordered only 55% rightly. HSE06 had the measured type of doping in 24 of 26 cases, and the site, shape or spin in 10 of 14, some of them measured on thicker crystals, and two hosts' ionisation energies missed by 3% on average. Before doubtful measurements were set aside those were 25 of 29, 10 of 15 and, for three hosts, 6%. No formation energy was checked against a measurement. In r²SCAN+rVV10, and mostly in Mo and W dichalcogenides, a cell about twice as large moved formation energies and levels by 0.02 eV on average (under 1% of the mean energy or gap), though a shallow carrier's can move by 0.2. In that functional VASP repeated 49 formation energies to 0.02 eV on average (0.7% of their mean size), and 99 levels to under 0.01 eV (0.3% of the gap). In 59 cases from across this kind, a search with three times the starts found an HSE06 state that was over 0.1 eV lower (4% of a typical gap) at 10 of 195 charges, by up to 0.85 eV, though at none in a Mo or W dichalcogenide.", "definitions": "A defect counts as named while its guests stay near their sites and no other atom leaves its own by most of a bond. Other defects of the same atoms, such as swaps, weren't searched in full. Charge transition levels are thermodynamic, between the lowest shapes and spins found at each charge, and include the weakly screened energy of charging a sheet in vacuum. Of the band gaps, only the screened hybrid's and G₀W₀'s have that energy too, so a level just beyond another method's edge (a negative depth) can be inside a free sheet's gap. The screened hybrid's depths can be a few tenths of an eV too large, as its gap is mostly wider than G₀W₀'s and lacks spin–orbit coupling. A substrate or a dielectric would narrow the gap, and make donors and acceptors shallower. A carrier spreads over the cell if its mean weight on the outer half of the atoms is over 60% of that on all. A charge that is only such a carrier isn't counted, and a method that doesn't hold a charge has no value for its levels. A defect that is positive at mid-gap acts as a donor, and one that is negative as an acceptor, while a neutral one may still be a deep trap. There two charges are given where a level lies within 0.1 eV, and a neutral defect's spread carrier counts as given up. The screening length is 2π times the in-plane polarisability. One-electron levels are Kohn–Sham eigenvalues above that method's valence band, aligned by the far atoms with no charge correction. They're among the ten bands on either side of the last filled one, less those that spread over the cell. Without spin or spin–orbit coupling each holds two electrons. HSE06's solid reservoirs have r²SCAN+rVV10's cells, which are scaled to its own minimum unless they hold layers, chains or molecules. In a limit that is rich in one of the host's elements, the monolayer sets the other's, and no further compound is considered. A method in which the monolayer is unstable against its elements has no such limits. Heights count from the bent sheet, and nearest atoms are in Å from the defect's middle, with z along the normal. Moments are Hirshfeld's. A small v is a vacancy.", "notes": ["In HSE06 and r²SCAN+rVV10 neutral Hf_W–H_ad is metastable, since the same atoms are lower as another defect, which is described at the end. No barrier between them was calculated, and no other neutral value is of that form.", "Hf_W–H_ad(+1) has another spin within 0.05 eV in HSE06, so its spin is undecided.", "In HSE06 the level to the charge +2 lies well inside the valence band, and isn't listed.", "In r²SCAN+rVV10 the level to the charge -2 lies well inside the conduction band, and isn't listed."], "host_values": {"lattice_constants_Å": {"HSE06": [3.159], "r²SCAN+rVV10": [3.17], "rev-vdW-DF2": [3.173]}, "bonds_in_HSE06_Å": {"W–S": [2.4]}, "band_gap_eV": {"HSE06": 2.36, "screened hybrid": 2.93, "r²SCAN+rVV10": 1.97, "rev-vdW-DF2": 1.86, "r²SCAN+rVV10 with spin–orbit coupling": 1.71, "G₀W₀ from r²SCAN, on HSE06's structure": 2.7}, "valence_band_from_the_vacuum_eV": {"HSE06": -6.11, "screened hybrid": -6.43, "r²SCAN+rVV10": -5.95, "rev-vdW-DF2": -5.93, "r²SCAN+rVV10 with spin–orbit coupling": -5.72}, "static_screening_length_in_r²SCAN+rVV10_Å": 37.7, "formation_energy_eV_per_formula_unit": {"HSE06": -2.74, "r²SCAN+rVV10": -2.55, "rev-vdW-DF2": -2.49}}, "formation_energy_when_neutral_eV": {"caution": "Some of these results are doubtful; see the notes after them.", "from hcp Hf, H₂ gas and bcc W": {"HSE06": -0.03, "r²SCAN+rVV10": -0.26, "rev-vdW-DF2": 0.04}, "on the two limits": "They are lower bounds, since a guest's own compounds with the host's elements may form first, which can raise them by several eV.", "W-rich, with Hf from hcp Hf and H from H₂ gas": {"HSE06": -0.03, "r²SCAN+rVV10": -0.26, "rev-vdW-DF2": 0.04}, "S-rich, with Hf from hcp Hf and H from H₂ gas": {"HSE06": -2.78, "r²SCAN+rVV10": -2.8, "rev-vdW-DF2": -2.45}, "notes_on_the_results": {"caution": ["At the charge 0 the same atoms were 0.4 eV lower as another defect, in HSE06, which isn't counted."]}}, "energy_to_part_it_into_its_two_neutral_defects_eV": {"HSE06": 1.68, "r²SCAN+rVV10": 1.53, "rev-vdW-DF2": 1.48}, "charge_with_the_Fermi_level_at_mid_gap": {"HSE06": "-1", "screened hybrid": "-1", "r²SCAN+rVV10": "-1", "rev-vdW-DF2": "-1"}, "charges_stable_within_the_gap": {"HSE06": [0, -1], "screened hybrid": [1, 0, -1]}, "charge_transition_levels": [{"transition": "(+1/0)", "caution": "Some of these results are doubtful; see the notes after them.", "from_the_vacuum_eV": {"HSE06": -6.26, "screened hybrid": -6.26, "r²SCAN+rVV10": -6.17}, "above_the_valence_band_eV": {"HSE06": -0.15, "screened hybrid": 0.17, "r²SCAN+rVV10": -0.22}, "below_the_conduction_band_eV": {"HSE06": 2.51, "screened hybrid": 2.75, "r²SCAN+rVV10": 2.19}, "notes_on_the_results": {"caution": ["The defect overlaps its images, so this value depends on the cell's size. In r²SCAN+rVV10 it moves by -0.12 eV from Γ to the zone's boundary. At the charge +1 the same atoms were 0.5 eV lower as another defect, in r²SCAN+rVV10's rough search, which isn't counted. At the charge 0 the same atoms were 0.4 eV lower as another defect, in HSE06, which isn't counted."]}}, {"transition": "(0/-1)", "caution": "Some of these results are doubtful; see the notes after them.", "from_the_vacuum_eV": {"HSE06": -5.27, "screened hybrid": -5.27, "r²SCAN+rVV10": -5.23, "rev-vdW-DF2": -5.3, "r²SCAN+rVV10 with spin–orbit coupling": -5.18}, "above_the_valence_band_eV": {"HSE06": 0.84, "screened hybrid": 1.16, "r²SCAN+rVV10": 0.72, "rev-vdW-DF2": 0.63, "r²SCAN+rVV10 with spin–orbit coupling": 0.55}, "below_the_conduction_band_eV": {"HSE06": 1.52, "screened hybrid": 1.77, "r²SCAN+rVV10": 1.25, "rev-vdW-DF2": 1.24, "r²SCAN+rVV10 with spin–orbit coupling": 1.17}, "notes_on_the_results": {"caution": ["At the charge 0 the same atoms were 0.4 eV lower as another defect, in HSE06, which isn't counted. At the charge -1 the same atoms were 0.5 eV lower as another defect, in r²SCAN+rVV10's rough search, which isn't counted."]}}], "agreement_of_the_methods": "HSE06, r²SCAN+rVV10 and rev-vdW-DF2 disagree on the sign of the formation energy from the elements, and span 0.30 eV, or 115% of the largest. HSE06, screened hybrid, r²SCAN+rVV10 and rev-vdW-DF2 agree on its charge at mid-gap. From the vacuum, the 3 functionals' (+1/0) levels span 0.09 eV, or 4% of HSE06's gap. From the vacuum, the 4 functionals' (0/-1) levels span 0.07 eV, or 3% of HSE06's gap.", "states": [{"charge": 1, "method": "HSE06", "net_spin_μB": 2, "structure": "One Hf lies 0.10 Å sideways from a site of W, with 6 S at 2.48 (×4), 2.51 and 2.53 Å and 6 W at 3.12 (×2), 3.24 (×2) and 3.38 (×2) Å. One H lies 1.25 Å beyond the sheet's outer plane of atoms, with 1 S at 1.35 Å. The Hf and the H are 3.65 Å apart.", "largest_moments_μB": ["W 0.26", "W 0.26", "W 0.20", "W 0.20", "Hf 0.18", "S 0.09"], "Bader_charges_e": ["Hf +1.97", "H +0.10"], "one_electron_levels_in_the_gap_eV": {"HSE06": ["0.42: down, empty, 60% on W, 33% on S, 6% on Hf", "0.55: down, empty, 49% on W, 40% on S, 10% on Hf"]}, "charge_correction_eV": 0.82, "nearest_atoms": ["Hf 1.00 0.58 -0.01", "H -1.00 -0.58 2.81", "S -0.76 -0.44 1.49", "S -0.76 -0.44 -1.48", "S 2.60 -0.45 -1.59", "S 0.90 2.48 -1.59", "S 2.60 -0.45 1.58", "S 0.90 2.48 1.58", "W 4.12 0.53 0.00", "W 2.52 3.30 0.00", "S -2.30 -3.18 1.59", "S -3.90 -0.40 1.59", "W 2.56 -2.26 0.00", "W -0.68 3.35 0.00", "W -2.38 0.53 0.01", "W -0.74 -2.32 0.01", "S 0.92 -3.14 1.55", "S -2.26 2.37 1.55"], "next_states_found": [{"higher_by_eV": {"HSE06": 0.02}, "net_spin_μB": 0, "structure": "One Hf lies 0.10 Å sideways from a site of W, with 6 S at 2.48 (×4), 2.51 and 2.53 Å and 6 W at 3.12 (×2), 3.24 (×2) and 3.38 (×2) Å. One H lies 1.25 Å beyond the sheet's outer plane of atoms, with 1 S at 1.35 Å. The Hf and the H are 3.65 Å apart. Its moments are opposed (a broken-symmetry state), so this isn't a true gap between multiplets."}]}, {"charge": 0, "method": "HSE06", "net_spin_μB": 1, "structure": "One Hf lies on a site of W, with 6 S at 2.48 (×2) and 2.50 (×4) Å and 6 W at 3.21 (×2), 3.23 (×2) and 3.26 (×2) Å. One H lies 1.25 Å beyond the sheet's outer plane of atoms, leaning from its nearest atom, with 1 S at 1.35 Å. The Hf and the H are 3.69 Å apart.", "largest_moments_μB": ["W 0.26", "W 0.26", "Hf 0.12"], "Bader_charges_e": ["Hf +1.96", "H +0.08"], "one_electron_levels_in_the_gap_eV": {"HSE06": ["0.03: up, filled, 48% on W, 42% on S, 8% on Hf", "0.08: down, filled, 60% on W, 34% on S, 5% on Hf", "0.70: down, empty, 51% on W, 38% on S, 11% on Hf"], "r²SCAN+rVV10 with spin–orbit coupling": ["0.05: filled", "0.21: empty"]}, "nearest_atoms": ["Hf 1.02 0.59 -0.03", "H -1.02 -0.59 2.81", "S -0.67 -0.38 1.53", "S -0.67 -0.39 -1.54", "S 2.69 -0.38 -1.59", "S 1.01 2.52 -1.59", "S 1.01 2.52 1.57", "S 2.68 -0.38 1.57", "S -2.19 -3.11 1.57", "S -3.79 -0.34 1.57", "W -0.60 3.36 0.00", "W 2.60 -2.20 0.00", "W 4.24 0.54 -0.01", "W 2.59 3.41 -0.01", "W -2.24 0.60 0.01", "W -0.60 -2.24 0.01", "S 1.02 -3.09 1.56", "S -2.17 2.43 1.56"], "next_states_found": [{"higher_by_eV": {"HSE06": 0.05}, "net_spin_μB": 1, "structure": "One Hf lies on a site of W, with 1 H at 2.13 Å, 6 S at 2.45, 2.49 (×2), 2.52 (×2) and 2.67 Å and 6 W at 3.17 (×2), 3.21 (×2) and 3.27 (×2) Å. One H lies 1.99 Å along the normal and 0.69 Å sideways from a site of W, with 1 S at 1.41 Å and 1 Hf at 2.13 Å. The Hf and the H are 2.13 Å apart."}]}, {"charge": -1, "method": "HSE06", "net_spin_μB": 0, "structure": "One Hf lies 0.06 Å sideways from a site of W, with 6 S at 2.49 (×5) and 2.50 Å and 6 W at 3.15 (×2), 3.21 (×2) and 3.29 (×2) Å. One H lies 1.22 Å beyond the sheet's outer plane of atoms, leaning from its nearest atom, with 1 S at 1.35 Å. The Hf and the H are 3.69 Å apart.", "Bader_charges_e": ["Hf +1.93", "H +0.06"], "one_electron_levels_in_the_gap_eV": {"HSE06": ["0.16: filled, 62% on W, 32% on S, 5% on Hf", "0.22: filled, 63% on W, 32% on S, 5% on Hf", "0.26: filled, 49% on W, 40% on S, 10% on Hf"], "r²SCAN+rVV10 with spin–orbit coupling": ["0.09 (×2): filled", "0.19 (×2): filled"]}, "charge_correction_eV": 0.74, "nearest_atoms": ["Hf 1.05 0.61 0.00", "H -1.05 -0.61 2.78", "S -0.66 -0.38 1.51", "S -0.66 -0.38 -1.55", "S 0.99 2.50 -1.60", "S 2.66 -0.39 -1.60", "S 0.99 2.51 1.60", "S 2.67 -0.39 1.60", "S -2.20 -3.11 1.57", "S -3.79 -0.35 1.57", "W 2.59 3.35 0.00", "W 4.20 0.57 0.00", "W -0.61 3.35 0.01", "W 2.60 -2.20 0.01", "W -2.25 0.59 0.01", "W -0.62 -2.23 0.01", "S 1.01 -3.09 1.56", "S -2.18 2.42 1.56"], "next_states_found": [{"higher_by_eV": {"HSE06": 0.01}, "net_spin_μB": 0, "structure": "One Hf lies on a site of W, with 1 H at 2.07 Å, 6 S at 2.48 (×3), 2.51 (×2) and 2.67 Å and 6 W at 3.20 (×4) and 3.21 (×2) Å. One H lies 1.93 Å along the normal and 0.63 Å sideways from a site of W, with 1 S at 1.43 Å and 1 Hf at 2.07 Å. The Hf and the H are 2.07 Å apart."}]}], "lowest_neutral_shapes_of_the_search": [{"method": "r²SCAN+rVV10, roughly, in the small cell", "above_the_lowest_eV": 0.0, "net_spin_μB": 1, "structure": "One Hf lies 0.09 Å sideways from a site of W, with 6 S at 2.46 (×2), 2.49 (×2) and 2.51 (×2) Å and 6 W at 3.12, 3.15, 3.19, 3.26, 3.32 and 3.35 Å. One H lies 1.25 Å beyond the sheet's outer plane of atoms, leaning from its nearest atom, with 1 S at 1.35 Å. The Hf and the H are 3.66 Å apart."}, {"method": "r²SCAN+rVV10, roughly, in the small cell", "above_the_lowest_eV": 0.04, "net_spin_μB": 1, "structure": "One Hf lies on a site of W, with 1 H at 2.12 Å, 6 S at 2.44, 2.48, 2.50, 2.52 (×2) and 2.67 Å and 6 W at 3.17 (×2), 3.21 (×2) and 3.26 (×2) Å. One H lies 1.98 Å along the normal and 0.68 Å sideways from a site of W, with 1 S at 1.41 Å and 1 Hf at 2.12 Å. The Hf and the H are 2.12 Å apart."}, {"method": "r²SCAN+rVV10, roughly, in the small cell", "above_the_lowest_eV": 0.4, "net_spin_μB": 1, "structure": "One Hf lies 0.05 Å sideways from a site of W, with 6 S at 2.46, 2.48 (×2), 2.50 (×2) and 2.55 Å and 6 W at 3.16, 3.18, 3.21 (×2), 3.26 and 3.28 Å. One H lies 0.38 Å beyond the sheet's outer plane of atoms, with 1 S at 1.42 Å and 1 W at 2.07 Å. The Hf and the H are 3.56 Å apart."}, {"method": "r²SCAN+rVV10, roughly, in the small cell", "above_the_lowest_eV": 0.56, "net_spin_μB": 1, "structure": "One Hf lies on a site of W, with 6 S at 2.48 (×2) and 2.50 (×4) Å and 6 W at 3.19 (×2), 3.21 (×2) and 3.25 (×2) Å. One H lies 0.27 Å beyond the sheet's outer plane of atoms, with 1 S at 1.48 Å and 1 W at 1.90 Å. The Hf and the H are 3.61 Å apart."}], "the_same_neutral_atoms_as_another_defect": {"lower_by_eV": {"HSE06": 0.43, "r²SCAN+rVV10": 0.51}, "method": "HSE06", "net_spin_μB": 1, "structure": "One Hf lies on a site of W, with 1 H at 1.96 Å, 6 S at 2.50 (×4) and 2.53 (×2) Å and 6 W at 3.18 (×2), 3.23 (×2) and 3.26 (×2) Å. One H lies in the sheet's middle plane, in a hollow, with 2 W at 1.83 Å and 1 Hf at 1.96 Å. The Hf and the H are 1.96 Å apart."}, "run_times": ["r²SCAN+rVV10 single point in our DFT code (48 atoms): 13 s on 4 vCPUs (AMD EPYC).", "r²SCAN+rVV10 rough relaxations of the search, up to eight in turn, in our DFT code, 16 runs (49 atoms): 125 to 3,440 s each on 4 vCPUs (AMD EPYC, Intel Xeon).", "relaxations with a learned potential, and not DFT (49 atoms): 10 s on one shared H100.", "relaxations with the learned potential PET-MAD, and not DFT (49 atoms): 74 s on 16 vCPUs (Intel Xeon).", "r²SCAN+rVV10 single point in our DFT code, 5 runs (108 to 109 atoms): 25 to 318 s each on 16 vCPUs (AMD EPYC, Intel Xeon).", "r²SCAN+rVV10 relaxation in our DFT code, 14 runs (109 atoms): 54 to 369 s each on 16 vCPUs (AMD EPYC, Intel Xeon, Intel Xeon 6975P-C).", "HSE06 single point in our DFT code (108 atoms): 15 s on one H200.", "HSE06 relaxation in our DFT code, 7 runs (109 atoms): 284 to 786 s each on 16 vCPUs (AMD EPYC, AMD EPYC 9755, Intel Xeon).", "HSE06 relaxation in our DFT code, 2 runs (109 atoms): 19 to 36 s each on one H100.", "r²SCAN+rVV10 search for a lower electronic state in our DFT code, 7 runs (109 atoms): 231 to 1,538 s each on 16 vCPUs (AMD EPYC, Intel Xeon).", "HSE06 search for a lower electronic state in our DFT code, 7 runs (109 atoms): 44 to 60 s each on one H100.", "screened hybrid single point in our DFT code (108 atoms): 26 s on one H100.", "screened hybrid single point with a search for a lower electronic state in our DFT code, 4 runs (109 atoms): 40 to 149 s each on one H100.", "rev-vdW-DF2 single point in our DFT code (108 atoms): 22 s on 16 vCPUs (AMD EPYC).", "rev-vdW-DF2 relaxation with a search for a lower electronic state in our DFT code, 4 runs (109 atoms): 90 to 277 s each on 16 vCPUs (AMD EPYC, Intel Xeon).", "r²SCAN+rVV10 spin–orbit single point in our DFT code (108 atoms): 12 s on one H200.", "r²SCAN+rVV10 spin–orbit single point with a search for a lower electronic state in our DFT code, 3 runs (109 atoms): 18 to 101 s each on one H100."]}